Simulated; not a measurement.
{"material": "Fe₃Ga on AlN(0001)", "family": "contacts to nitride semiconductors", "design": {"semiconductor": "AlN", "face": "(0001)", "contact": "Fe3Ga"}, "name": "Fe₃Ga on AlN(0001)", "semiconductor": "AlN", "semiconductor_face": "(0001)", "contact": "Fe3Ga", "contact_structure": "relaxed from COD 1525358", "contact_space_group": "Pm-3m", "spin": "collinear, started from parallel moments", "terminating_element": null, "segregated_element": null, "method": "Periodic cells of alternating semiconductor and contact, each with two interfaces and its own orientation of the contact, which takes the strain. The learned potential PET-MAD chose each cell's endings and arrangement. Our DFT code then relaxed all but the semiconductor's middle in r²SCAN (PAW, 480 eV). That build's own runs of the bulk crystals set its energies and levels against tables of the crystals' lattices, energies of formation and HSE06 band edges. Those tables and the comparison with measurements were made beforehand, with older builds of our DFT code. A barrier joins r²SCAN's Fermi level to the bulk's HSE06 band edges through the electrostatic potential in that middle, with spin–orbit coupling in the valence edge. It is the named face's, and the interface energy is the mean of that face's and the opposite one's. The interface energy is against the bulk semiconductor and the strained contact, whose strain energy is r²SCAN's, at the chemical potentials given, which are in the middle of any range that is left free, and against the pure element for any added atoms. What any stress in that crystal adds to their difference is taken out. The comparison with measurements doesn't test that strain energy. The interface energy with no reservoir has each cell at the potentials that favour it least, of those that the two crystals allow. A relaxation has settled once its forces are under 0.12 eV/Å and the next step promises under 0.03 eV, or once they are under 0.35 eV/Å and two steps have gained under 0.03 eV.", "check_against_measurements": {"summary": "This method failed its comparison with measurements on such contacts. Against published electron barriers of 13 contacts on GaN and AlN, it was 1.16 eV off (root mean square), though studies of n-type and p-type layers differ by more than that among themselves. Within one study, the difference between two contacts was 1.00 eV off, which is worse than the 0.42 eV of predicting none. AlGaN₂, BN, most compounds and interface energies are unchecked. That comparison came before the search was made to favour stoichiometric faces, and a rerun of most of its cases was still worse than predicting none. The calculated gaps of GaN and AlN are 3.15 and 5.61 eV, against a measured 3.43 (Liu et al., MRS Proceedings) and 6.02 (Physical Review B 82, 075208, 2010). So these values are this method's, and aren't known to be a real contact's.", "properties": {}}, "notes": ["with one cell, the barrier is that of the arrangement found, and another search could give a different one", "on this polar face the barrier is rough, as the potential's slope in the semiconductor's middle is followed in a straight line to the face", "every interface is clean and at 0 K; the search lets the outer 3 to 4 Å of each crystal mix, which for a reactive metal can take up most or all of the contact, as that may be only 11 Å thick", "the search is short and can miss the lowest arrangement, and the barriers have no image lowering or band bending", "the k-mesh is shifted to leave out the zone's centre, so states at a band's very edge aren't sampled; a negative barrier means that the Fermi level lies in the band, and its size is rough", "VASP supplied the band edges' small steps from the k-mesh to the true extrema, and the spin–orbit shift", "in choosing the cells, any more or less N than a stoichiometric face has was priced at whichever end of the semiconductor's range of chemical potentials favours it least", "the search could add or remove outer atoms, so the element that meets the contact needn't be the one that usually ends this face"], "electron_barrier_eV": 2.43, "hole_barrier_eV": 3.18, "hse06_band_gap_eV": 5.61, "interface_energy_J_per_m2": 2.38, "interface_energy_with_no_reservoir_J_per_m2": 2.48, "values_are": "means over the cells", "cells_without_a_result": 0, "barrier_standard_error_eV": 0.27, "barrier_standard_error_is": "from the 0.27 eV by which such a contact's cells usually scatter", "chemical_potentials_against_the_elements_eV": {"Al": -1.63, "N": -1.63, "Fe": -0.08, "Ga": -0.25}, "cells": [{"contact_face": "(100)", "contact_strains_percent": [4.5, 0.5], "area_angstrom2": 41.8, "formula": "Al45Fe36Ga14N45", "electron_barrier_eV": 2.43, "hole_barrier_eV": 3.18, "interface_energy_J_per_m2": 2.38, "rough_electron_barrier_at_the_opposite_face_eV": 2.62, "k_mesh": [6, 4, 1], "largest_force_eV_per_angstrom": 0.084, "relaxation_settled": true, "thickest_mixed_layer_angstrom": 0.0, "contact_atoms": 50, "contact_atoms_over_3.6_angstrom_from_the_semiconductors": 36, "structure_from_the_learned_potential": {"lattice_angstrom": [[-0.0, 5.38, 0.0], [-7.765, -2.69, 0.0], [0.666, 2.821, 36.499]], "species": ["Fe", "Fe", "Fe", "Fe", "Fe", "Fe", "Fe", "Ga", "Ga", "Fe", "Ga", "Fe", "N", "N", "N", "N", "N", "Al", "Al", "Al", "Al", "Al", "N", "N", "N", "N", "N", "Al", "Al", "Al", "Al", "Al", "N", "N", "N", "N", "N", "Al", "Al", "Al", "Al", "Al", "N", "N", "N", "N", "N", "Al", "Al", "Al", "Al", "Al", "N", "N", "N", "N", "N", "Al", "Al", "Al", "Al", "Al", "N", "N", "N", "N", "N", "Al", "Al", "Al", "Al", "Al", "N", "N", "N", "N", "N", "Al", "Al", "Al", "Al", "Al", "N", "N", "N", "N", "N", "Al", "Al", "Al", "Al", "Al", "N", "N", "N", "N", "N", "Al", "Al", "Al", "Al", "Al", "Fe", "Fe", "Ga", "Fe", "Ga", "Fe", "Fe", "Fe", "Ga", "Ga", "Ga", "Fe", "Fe", "Fe", "Fe", "Fe", "Fe", "Fe", "Fe", "Fe", "Fe", "Fe", "Fe", "Ga", "Ga", "Ga", "Fe", "Fe", "Fe", "Fe", "Fe", "Fe", "Fe", "Fe", "Fe", "Ga", "Ga", "Ga"], "cartesian_positions_angstrom": [[-2.381, 3.82, -13.945], [-5.297, 1.318, -14.091], [-7.693, 1.374, -13.951], [-0.418, 1.731, -13.761], [-4.53, -0.706, -13.657], [-6.186, -1.972, -13.665], [-2.703, 1.086, -13.567], [-6.451, 0.09, -12.221], [-4.224, 2.623, -12.244], [-1.489, 2.894, -12.184], [-0.447, 0.004, -12.086], [-3.019, -0.315, -12.043], [-6.23, 0.012, -10.279], [-4.631, 2.669, -10.289], [-1.544, 2.693, -10.25], [-3.103, -0.018, -10.213], [-0.01, 0.011, -10.193], [-4.679, -0.912, -9.697], [-6.198, 1.802, -9.684], [-3.085, 1.788, -9.666], [-0.007, 1.807, -9.648], [-1.55, 4.462, -9.618], [-4.672, -0.902, -7.798], [-6.206, 1.794, -7.792], [-3.102, 1.79, -7.776], [-7.764, -0.892, -7.766], [-1.555, 4.478, -7.744], [-4.658, 2.689, -7.176], [-3.117, -0.004, -7.173], [-6.211, 0.004, -7.17], [-7.759, -2.69, -7.169], [-1.555, 2.684, -7.154], [-6.21, 0.001, -5.279], [-3.11, -0.002, -5.279], [-4.659, 2.69, -5.282], [0.003, -0.002, -5.277], [-1.553, 2.685, -5.268], [0.002, 1.791, -4.676], [-4.66, -0.898, -4.676], [-6.21, 1.793, -4.676], [-1.554, 4.483, -4.679], [-3.108, 1.791, -4.676], [-0.0, 1.793, -2.781], [-4.659, -0.897, -2.781], [-6.212, 1.793, -2.781], [-1.553, 4.483, -2.781], [-3.106, 1.793, -2.781], [-6.212, -0.0, -2.193], [-3.106, -0.0, -2.193], [-4.659, 2.69, -2.193], [0.0, 0.0, -2.193], [-1.553, 2.69, -2.193], [-6.212, -0.0, -0.294], [-3.106, -0.0, -0.294], [-4.659, 2.69, -0.294], [0.0, 0.0, -0.294], [-1.553, 2.69, -0.294], [-0.0, 1.793, 0.294], [-4.659, -0.897, 0.294], [-6.212, 1.793, 0.294], [-1.553, 4.483, 0.294], [-3.106, 1.793, 0.294], [-0.0, 1.793, 2.193], [-4.659, -0.897, 2.193], [-6.212, 1.793, 2.193], [-1.553, 4.483, 2.193], [-3.106, 1.793, 2.193], [-6.212, -0.0, 2.781], [-3.106, -0.0, 2.781], [-4.659, 2.69, 2.781], [0.0, 0.0, 2.781], [-1.553, 2.69, 2.781], [-6.211, -0.001, 4.681], [-3.106, 0.004, 4.688], [-4.655, 2.69, 4.698], [-0.003, -0.001, 4.682], [-1.556, 2.69, 4.696], [0.004, 1.792, 5.26], [-4.659, -0.889, 5.262], [-6.216, 1.79, 5.254], [-1.556, 4.487, 5.261], [-3.104, 1.789, 5.277], [-6.218, 1.79, 7.155], [-7.756, -0.9, 7.168], [-1.56, 4.492, 7.175], [-4.658, -0.882, 7.18], [-3.1, 1.783, 7.22], [-7.761, 2.686, 7.741], [-1.526, 2.704, 7.729], [-4.682, 2.701, 7.713], [-6.219, 0.01, 7.756], [-3.106, -0.023, 7.765], [-7.755, 2.664, 9.647], [-1.524, 2.711, 9.641], [-4.673, 2.712, 9.611], [-6.243, 0.012, 9.675], [-3.108, -0.03, 9.762], [-3.103, 1.821, 10.058], [-0.019, 1.74, 10.268], [-6.178, 1.816, 10.314], [-1.48, 4.469, 10.376], [-4.749, -0.92, 10.326], [-3.194, 0.192, 11.904], [-7.011, -2.311, 12.559], [-3.119, 2.972, 12.38], [-1.223, 1.338, 12.733], [-7.119, 0.435, 12.602], [-4.904, 1.338, 12.852], [-5.151, -1.212, 12.914], [-1.397, 4.419, 13.122], [-5.981, 2.698, 14.717], [-3.249, 0.179, 14.394], [-0.65, 2.708, 14.726], [-3.511, 2.795, 14.7], [-5.772, 0.097, 14.786], [-0.644, 0.208, 14.907], [-7.043, -1.116, 16.413], [-4.575, 1.316, 16.256], [-2.069, 4.119, 16.012], [-4.537, -1.246, 16.111], [-2.173, 1.528, 16.216], [-7.124, 1.38, 16.409], [-5.853, 0.04, 18.104], [-3.261, 2.835, 17.892], [-0.762, 0.128, 17.462], [-5.747, 2.84, 17.806], [-3.274, -0.006, 17.811], [-0.828, 2.815, 17.799], [-7.316, -1.417, 19.324], [-4.498, 1.466, 19.294], [-1.888, 4.308, 19.466], [-4.515, -1.269, 19.604], [-1.983, 1.435, 19.393], [-7.211, 1.506, 19.171], [-5.961, 0.041, 20.657], [-3.152, 2.811, 20.784], [-0.686, 0.062, 20.896], [-5.877, 2.597, 20.984], [-3.312, 0.224, 21.113], [-0.636, 2.848, 21.014]]}, "structure_relaxed_in_r2scan": {"lattice_angstrom": [[0.0, 5.38, 0.0], [-7.765, -2.69, 0.0], [0.334, 2.813, 37.656]], "species": ["Fe", "Fe", "Fe", "Fe", "Fe", "Fe", "Fe", "Ga", "Ga", "Fe", "Ga", "Fe", "N", "N", "N", "N", "N", "Al", "Al", "Al", "Al", "Al", "N", "N", "N", "N", "N", "Al", "Al", "Al", "Al", "Al", "N", "N", "N", "N", "N", "Al", "Al", "Al", "Al", "Al", "N", "N", "N", "N", "N", "Al", "Al", "Al", "Al", "Al", "N", "N", "N", "N", "N", "Al", "Al", "Al", "Al", "Al", "N", "N", "N", "N", "N", "Al", "Al", "Al", "Al", "Al", "N", "N", "N", "N", "N", "Al", "Al", "Al", "Al", "Al", "N", "N", "N", "N", "N", "Al", "Al", "Al", "Al", "Al", "N", "N", "N", "N", "N", "Al", "Al", "Al", "Al", "Al", "Fe", "Fe", "Ga", "Fe", "Ga", "Fe", "Fe", "Fe", "Ga", "Ga", "Ga", "Fe", "Fe", "Fe", "Fe", "Fe", "Fe", "Fe", "Fe", "Fe", "Fe", "Fe", "Fe", "Ga", "Ga", "Ga", "Fe", "Fe", "Fe", "Fe", "Fe", "Fe", "Fe", "Fe", "Fe", "Ga", "Ga", "Ga"], "cartesian_positions_angstrom": [[-2.325, 4.114, -13.897], [-4.937, 1.411, -13.921], [-7.507, 1.407, -13.921], [0.252, 1.456, -13.922], [-4.928, -1.234, -13.925], [-6.225, -2.62, -12.331], [-2.346, 1.427, -13.903], [-6.214, 0.084, -12.168], [-3.761, 2.782, -12.191], [-1.208, 2.764, -12.242], [-0.916, 0.098, -12.191], [-3.455, 0.061, -12.242], [-6.212, -0.009, -10.197], [-4.638, 2.694, -10.285], [-1.535, 2.684, -10.222], [-3.122, -0.003, -10.225], [-0.022, 0.002, -10.288], [-4.651, -0.902, -9.658], [-6.212, 1.79, -9.68], [-3.085, 1.773, -9.655], [-0.007, 1.786, -9.658], [-1.575, 4.461, -9.655], [-4.66, -0.902, -7.756], [-6.211, 1.801, -7.777], [-3.109, 1.797, -7.753], [-7.763, -0.899, -7.756], [-1.55, 4.486, -7.753], [-4.659, 2.691, -7.166], [-3.107, 0.0, -7.173], [-6.211, 0.0, -7.178], [-7.764, -2.687, -7.168], [-1.552, 2.69, -7.171], [-6.21, 0.006, -5.274], [-3.108, 0.0, -5.272], [-4.66, 2.688, -5.267], [0.002, -0.002, -5.268], [-1.552, 2.691, -5.269], [0.002, 1.794, -4.684], [-4.66, -0.896, -4.683], [-6.212, 1.794, -4.678], [-1.555, 4.484, -4.682], [-3.104, 1.793, -4.682], [0.0, 1.793, -2.781], [-4.659, -0.897, -2.781], [-6.212, 1.793, -2.781], [-1.553, 4.483, -2.781], [-3.106, 1.793, -2.781], [-6.212, 0.0, -2.193], [-3.106, 0.0, -2.193], [-4.659, 2.69, -2.193], [0.0, 0.0, -2.193], [-1.553, 2.69, -2.193], [-6.212, 0.0, -0.294], [-3.106, 0.0, -0.294], [-4.659, 2.69, -0.294], [0.0, 0.0, -0.294], [-1.553, 2.69, -0.294], [0.0, 1.793, 0.294], [-4.659, -0.897, 0.294], [-6.212, 1.793, 0.294], [-1.553, 4.483, 0.294], [-3.106, 1.793, 0.294], [0.0, 1.793, 2.193], [-4.659, -0.897, 2.193], [-6.212, 1.793, 2.193], [-1.553, 4.483, 2.193], [-3.106, 1.793, 2.193], [-6.212, 0.0, 2.781], [-3.106, 0.0, 2.781], [-4.659, 2.69, 2.781], [0.0, 0.0, 2.781], [-1.553, 2.69, 2.781], [-6.212, -0.002, 4.676], [-3.103, 0.005, 4.683], [-4.66, 2.691, 4.689], [-0.001, -0.001, 4.676], [-1.552, 2.688, 4.688], [0.005, 1.788, 5.271], [-4.659, -0.89, 5.266], [-6.218, 1.789, 5.265], [-1.551, 4.486, 5.268], [-3.106, 1.794, 5.279], [-6.224, 1.787, 7.16], [-7.753, -0.909, 7.17], [-1.551, 4.492, 7.168], [-4.661, -0.885, 7.165], [-3.104, 1.793, 7.197], [-7.762, 2.683, 7.785], [-1.524, 2.701, 7.739], [-4.686, 2.699, 7.728], [-6.215, 0.004, 7.776], [-3.105, -0.018, 7.764], [-7.761, 2.671, 9.696], [-1.512, 2.703, 9.628], [-4.696, 2.697, 9.61], [-6.222, -0.001, 9.68], [-3.109, -0.021, 9.689], [-3.101, 1.817, 10.057], [-0.008, 1.77, 10.302], [-6.192, 1.787, 10.364], [-1.525, 4.462, 10.371], [-4.708, -0.926, 10.314], [-3.202, 0.203, 12.059], [-7.127, -2.521, 12.832], [-3.248, 2.914, 12.294], [-1.512, 1.494, 13.194], [-7.121, 0.194, 12.702], [-4.983, 1.509, 13.172], [-4.946, -1.116, 13.233], [-1.551, 4.275, 13.263], [-5.903, 2.884, 15.053], [-3.282, 0.223, 14.746], [-0.698, 2.883, 15.104], [-3.287, 2.892, 14.899], [-5.98, 0.201, 15.069], [-0.612, 0.214, 15.092], [-7.167, -1.139, 16.849], [-4.554, 1.534, 16.708], [-2.048, 4.258, 16.723], [-4.556, -1.128, 16.704], [-2.049, 1.531, 16.737], [-7.171, 1.553, 16.846], [-5.86, 0.207, 18.526], [-3.302, 2.897, 18.508], [-0.73, 0.205, 18.528], [-5.849, 2.894, 18.511], [-3.302, 0.202, 18.516], [-0.74, 2.899, 18.507], [-7.178, -1.134, 20.238], [-4.585, 1.551, 20.272], [-2.011, 4.237, 20.272], [-4.586, -1.138, 20.272], [-2.008, 1.554, 20.263], [-7.18, 1.548, 20.242], [-5.889, 0.209, 22.017], [-3.294, 2.896, 22.016], [-0.709, 0.206, 21.997], [-5.891, 2.897, 21.982], [-3.298, 0.211, 22.016], [-0.703, 2.894, 22.01]]}}], "notes_on_the_results": {"notes": ["the search could add or remove atoms at the chemical potentials given, as if from a reservoir, and the interface energy includes what that gained; had the two crystals been their only source, with pure elements left over, the same cells would give 2.48 J/m², or less if those elements reacted in turn", "the learned potential has this contact's own cell up to 4% from r²SCAN's, so its choice of cells is less sure", "the learned potential has no spin; in r²SCAN the moments were started parallel, and some may have turned over; no other start was tried, though another order may lie lower, and the real crystal may be antiferromagnetic or nonmagnetic"]}, "run_times": ["structure search with the learned potential PET-MAD, 2 runs (81 to 140 atoms): 340 to 531 s each on 16 vCPUs (AMD EPYC).", "r²SCAN relaxation in our DFT code (140 atoms): 1,676 s on 16 vCPUs (Intel Xeon).", "r²SCAN relaxation of a contact's cell in our DFT code, 2 runs (140 atoms): 272 to 629 s each on 32 vCPUs (AMD EPYC, Intel Xeon).", "r²SCAN single point of a contact's cell in our DFT code (140 atoms): 171 s on 60 vCPUs (AMD EPYC).", "r²SCAN single point of the bulk semiconductor in our DFT code (4 atoms): 5 s on 16 vCPUs (Intel Xeon).", "r²SCAN single points of the bulk references in our DFT code, 2 runs (4 atoms): 5 to 6 s each on 8 vCPUs (AMD EPYC).", "r²SCAN single points of the bulk references in our DFT code, 4 runs (1 to 4 atoms): 3 to 7 s each on 16 vCPUs (AMD EPYC).", "r²SCAN relaxation of the bulk contact, strained and unstrained, in our DFT code (4 atoms): 45 s on 4 vCPUs (AMD EPYC)."]}